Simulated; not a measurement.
{"material": "YCu₂ on AlP(001)", "family": "metallic compounds on III–V and II–VI semiconductors", "design": {"semiconductor": "AlP", "face": "(001)", "contact": "YCu2"}, "name": "YCu₂ on AlP(001)", "semiconductor": "AlP", "semiconductor_face": "(001)", "contact": "YCu2", "contact_structure": "relaxed from COD 2310298", "contact_space_group": "Imma", "spin": "none, so any magnetic order is left out", "terminating_element": null, "segregated_element": null, "method": "Periodic cells of alternating semiconductor and contact, each with two interfaces and its own orientation of the contact, which takes the strain. The learned potential PET-MAD chose each cell's endings and arrangement. Our DFT code then relaxed all but the semiconductor's middle in r²SCAN (PAW, 480 eV). A barrier joins r²SCAN's Fermi level to the bulk's HSE06 band edges through the electrostatic potential in that middle, with spin–orbit coupling in the valence edge. It and the interface energy are means of the cell's two interfaces. The interface energy is against the bulk semiconductor and the strained contact, whose strain energy is the learned potential's, at the chemical potentials given, which are in the middle of any range that is left free, and against the pure element for any added atoms. That with no reservoir has each cell at the potentials that favour it least, of those that the two crystals allow. A relaxation has settled once its forces are under 0.12 eV/Å and the next step promises under 0.03 eV, or once they are under 0.35 eV/Å and two steps have gained under 0.03 eV.", "check_against_measurements": {"summary": "This method failed its comparison with measurements on such contacts. Against 47 published barriers of cleanly laid contacts on III–V crystals, nearly all pure metals and two on an antimony-covered face, it was 0.30 eV off (root mean square), and 0.19 eV too low on average. The difference between two contacts on one crystal was 0.22 eV off, which is worse than the 0.17 eV of predicting none, though the difference between two semiconductors under one metal did beat that. These compounds, the ordered alloys and interface energies are unchecked. So these values are this method's, and aren't known to be a real contact's.", "properties": {}}, "notes": ["every interface is clean and at 0 K; the search lets the outer 3 to 4 Å of each crystal mix, which for a reactive metal can take up most or all of the contact, as that may be only 11 Å thick", "the search is short and can miss the lowest arrangement, and the barriers have no image lowering or band bending", "the k-mesh is shifted to leave out the zone's centre, so states at a band's very edge aren't sampled; a negative barrier means that the Fermi level lies in the band, and its size is rough", "VASP supplied the band edges' small steps from the k-mesh to the true extrema, and the spin–orbit shift"], "caution": "Some of these results are doubtful; see the notes after them.", "electron_barrier_eV": 0.07, "hole_barrier_eV": 2.19, "hse06_band_gap_eV": 2.26, "interface_energy_J_per_m2": -0.52, "interface_energy_with_no_reservoir_J_per_m2": 0.19, "values_are": "means over the cells", "cells_without_a_result": 0, "barrier_standard_error_eV": 0.08, "barrier_standard_error_is": "from the 0.14 eV by which such a contact's cells usually scatter", "chemical_potentials_against_the_elements_eV": {"Al": -0.75, "P": -0.75, "Y": -0.39, "Cu": -0.19}, "cells": [{"contact_face": "(121)", "contact_strains_percent": [6.8, -0.4], "area_angstrom2": 44.9, "formula": "Al24Cu22P28Y14", "electron_barrier_eV": 0.01, "hole_barrier_eV": 2.25, "interface_energy_J_per_m2": -0.55, "k_mesh": [6, 4, 1], "largest_force_eV_per_angstrom": 0.056, "relaxation_settled": true, "thickest_mixed_layer_angstrom": 2.0, "contact_atoms": 36, "contact_atoms_over_3.6_angstrom_from_the_semiconductors": 21, "structure_from_the_learned_potential": {"lattice_angstrom": [[3.869, 3.869, 0.0], [-7.738, 3.869, 0.0], [-1.785, -1.945, 38.316]], "species": ["Cu", "Y", "Cu", "Y", "Cu", "Cu", "Cu", "Cu", "Cu", "Y", "Y", "Y", "P", "P", "P", "Al", "Al", "Al", "P", "P", "P", "Al", "Al", "Al", "P", "P", "P", "Al", "Al", "Al", "P", "P", "P", "Al", "Al", "Al", "P", "P", "P", "Al", "Al", "Al", "P", "P", "P", "Al", "Al", "Al", "P", "P", "P", "Al", "Al", "Al", "P", "P", "P", "Al", "Al", "Al", "P", "P", "P", "Y", "Y", "Y", "Cu", "Cu", "Cu", "P", "Cu", "Cu", "Cu", "Y", "Y", "Cu", "Cu", "Cu", "Y", "Y", "Cu", "Cu", "Cu", "Cu", "Y", "Y", "Cu", "Cu"], "cartesian_positions_angstrom": [[-3.678, 2.819, -15.173], [1.061, 3.432, -14.794], [0.028, 0.279, -14.499], [-2.302, 5.343, -14.718], [-5.248, 4.605, -14.392], [-1.655, 2.186, -14.006], [-4.252, 6.1, -12.809], [0.034, 5.71, -12.877], [0.261, 1.864, -12.633], [-5.774, 3.776, -11.658], [-1.9, 3.826, -11.573], [1.916, 3.938, -11.347], [-3.882, 5.772, -10.423], [-3.879, 1.954, -10.409], [0.025, 1.93, -10.316], [-1.955, 5.81, -8.908], [-5.767, 5.765, -8.863], [-1.946, 1.969, -8.84], [1.936, 3.862, -7.544], [-1.939, 3.899, -7.522], [-5.8, 3.845, -7.519], [-3.872, 3.869, -6.129], [-0.001, 0.002, -6.138], [0.005, 3.871, -6.139], [-3.869, 5.804, -4.788], [0.0, 1.935, -4.788], [0.0, 5.804, -4.788], [-1.935, 1.935, -3.42], [-1.935, 5.804, -3.42], [-5.804, 5.804, -3.42], [-1.935, 3.869, -2.052], [-5.804, 3.869, -2.052], [1.935, 3.869, -2.052], [0.0, 0.0, -0.684], [0.0, 3.869, -0.684], [-3.869, 3.869, -0.684], [0.0, 1.935, 0.684], [0.0, 5.804, 0.684], [-3.869, 5.804, 0.684], [-1.935, 5.804, 2.052], [1.935, 1.935, 2.052], [-1.935, 1.935, 2.052], [-5.804, 3.869, 3.42], [1.935, 3.869, 3.42], [-1.935, 3.869, 3.42], [0.0, 3.869, 4.788], [-3.869, 3.869, 4.788], [0.0, 0.0, 4.788], [0.006, 5.798, 6.175], [-3.871, 5.807, 6.176], [-0.006, 1.936, 6.18], [-1.931, 5.802, 7.51], [1.931, 1.94, 7.52], [-1.937, 1.93, 7.532], [-5.779, 3.868, 8.892], [-1.971, 3.874, 8.912], [1.943, 3.863, 8.94], [-0.034, 3.858, 10.23], [-7.683, 3.859, 10.245], [-3.891, 3.885, 10.299], [0.008, 1.92, 11.706], [-3.916, 1.949, 11.762], [-3.824, 5.8, 11.835], [1.954, 3.87, 12.742], [-1.919, 3.738, 12.942], [-5.861, 4.039, 13.112], [-0.361, 5.949, 14.097], [-3.541, 5.694, 14.292], [-0.336, 1.448, 14.81], [0.195, 3.721, 14.745], [-2.568, 1.773, 15.81], [-6.714, 3.577, 15.889], [-4.228, 3.728, 16.006], [2.158, 2.594, 16.287], [-1.596, 4.737, 16.496], [-0.576, 1.227, 17.237], [-3.712, 5.296, 18.223], [0.076, 3.074, 18.672], [-2.861, 2.264, 18.7], [-6.176, 4.047, 18.844], [2.522, 3.328, 19.01], [-1.558, 4.794, 19.46], [-0.608, 1.292, 20.511], [-4.721, 2.682, 21.011], [-3.777, 5.79, 21.164], [0.681, 3.866, 21.353], [-2.203, 3.079, 21.362], [-6.282, 4.513, 21.865]]}, "structure_relaxed_in_r2scan": {"lattice_angstrom": [[3.869, 3.869, 0.0], [-7.738, 3.869, 0.0], [-1.759, -2.006, 38.32]], "species": ["Cu", "Y", "Cu", "Y", "Cu", "Cu", "Cu", "Cu", "Cu", "Y", "Y", "Y", "P", "P", "P", "Al", "Al", "Al", "P", "P", "P", "Al", "Al", "Al", "P", "P", "P", "Al", "Al", "Al", "P", "P", "P", "Al", "Al", "Al", "P", "P", "P", "Al", "Al", "Al", "P", "P", "P", "Al", "Al", "Al", "P", "P", "P", "Al", "Al", "Al", "P", "P", "P", "Al", "Al", "Al", "P", "P", "P", "Y", "Y", "Y", "Cu", "Cu", "Cu", "P", "Cu", "Cu", "Cu", "Y", "Y", "Cu", "Cu", "Cu", "Y", "Y", "Cu", "Cu", "Cu", "Cu", "Y", "Y", "Cu", "Cu"], "cartesian_positions_angstrom": [[-3.635, 2.817, -15.17], [1.047, 3.416, -14.784], [0.041, 0.26, -14.468], [-2.256, 5.377, -14.712], [-5.203, 4.574, -14.389], [-1.65, 2.135, -13.98], [-4.272, 6.046, -12.771], [-0.01, 5.689, -12.867], [0.29, 1.87, -12.607], [-5.786, 3.746, -11.664], [-1.905, 3.828, -11.608], [1.931, 3.963, -11.365], [-3.904, 5.764, -10.421], [-3.87, 1.96, -10.405], [0.038, 1.937, -10.304], [-1.959, 5.813, -8.935], [-5.772, 5.768, -8.873], [-1.939, 1.985, -8.861], [1.936, 3.874, -7.542], [-1.934, 3.909, -7.52], [-5.806, 3.847, -7.516], [-3.871, 3.869, -6.154], [-0.007, 0.002, -6.159], [0.009, 3.871, -6.16], [-3.869, 5.804, -4.788], [0.0, 1.935, -4.788], [0.0, 5.804, -4.788], [-1.935, 1.935, -3.42], [-1.935, 5.804, -3.42], [-5.804, 5.804, -3.42], [-1.935, 3.869, -2.052], [-5.804, 3.869, -2.052], [1.935, 3.869, -2.052], [0.0, 0.0, -0.684], [0.0, 3.869, -0.684], [-3.869, 3.869, -0.684], [0.0, 1.935, 0.684], [0.0, 5.804, 0.684], [-3.869, 5.804, 0.684], [-1.935, 5.804, 2.052], [1.935, 1.935, 2.052], [-1.935, 1.935, 2.052], [-5.804, 3.869, 3.42], [1.935, 3.869, 3.42], [-1.935, 3.869, 3.42], [0.0, 3.869, 4.788], [-3.869, 3.869, 4.788], [0.0, 0.0, 4.788], [0.01, 5.799, 6.159], [-3.871, 5.807, 6.159], [-0.003, 1.937, 6.163], [-1.928, 5.8, 7.52], [1.931, 1.944, 7.532], [-1.932, 1.935, 7.548], [-5.775, 3.868, 8.872], [-1.974, 3.88, 8.902], [1.952, 3.868, 8.921], [-0.03, 3.878, 10.222], [-7.671, 3.844, 10.248], [-3.901, 3.895, 10.312], [0.018, 1.93, 11.642], [-3.916, 1.955, 11.737], [-3.829, 5.796, 11.831], [1.967, 3.883, 12.712], [-1.904, 3.708, 12.913], [-5.885, 4.083, 13.148], [-0.373, 5.958, 14.061], [-3.559, 5.694, 14.271], [-0.322, 1.474, 14.855], [0.207, 3.74, 14.693], [-2.568, 1.772, 15.782], [-6.777, 3.558, 15.924], [-4.257, 3.729, 15.97], [2.125, 2.626, 16.302], [-1.61, 4.676, 16.483], [-0.583, 1.256, 17.268], [-3.704, 5.325, 18.2], [0.076, 3.077, 18.707], [-2.876, 2.246, 18.706], [-6.158, 4.042, 18.817], [2.515, 3.307, 19.02], [-1.55, 4.813, 19.453], [-0.597, 1.258, 20.515], [-4.699, 2.705, 21.002], [-3.758, 5.772, 21.165], [0.686, 3.856, 21.357], [-2.176, 3.04, 21.362], [-6.265, 4.495, 21.865]]}}, {"contact_face": "(101)", "contact_strains_percent": [6.4, -2.3], "area_angstrom2": 89.8, "formula": "Al48Cu36P54Y24", "electron_barrier_eV": 0.0, "hole_barrier_eV": 2.26, "interface_energy_J_per_m2": -0.46, "k_mesh": [4, 4, 1], "largest_force_eV_per_angstrom": 0.095, "relaxation_settled": true, "thickest_mixed_layer_angstrom": 0.0, "contact_atoms": 60, "contact_atoms_over_3.6_angstrom_from_the_semiconductors": 35, "structure_from_the_learned_potential": {"lattice_angstrom": [[3.869, 7.738, 0.0], [-7.738, 7.738, 0.0], [2.171, -0.904, 35.44]], "species": ["Cu", "Cu", "Cu", "Cu", "Cu", "Cu", "Cu", "Cu", "Cu", "Cu", "Cu", "Cu", "Y", "Y", "Y", "Y", "Y", "Y", "P", "P", "P", "P", "P", "P", "Al", "Al", "Al", "Al", "Al", "Al", "P", "P", "P", "P", "P", "P", "Al", "Al", "Al", "Al", "Al", "Al", "P", "P", "P", "P", "P", "P", "Al", "Al", "Al", "Al", "Al", "Al", "P", "P", "P", "P", "P", "P", "Al", "Al", "Al", "Al", "Al", "Al", "P", "P", "P", "P", "P", "P", "Al", "Al", "Al", "Al", "Al", "Al", "P", "P", "P", "P", "P", "P", "Al", "Al", "Al", "Al", "Al", "Al", "P", "P", "P", "P", "P", "P", "Al", "Al", "Al", "Al", "Al", "Al", "P", "P", "P", "P", "P", "P", "Al", "Al", "Al", "Al", "Al", "Al", "P", "P", "P", "P", "P", "P", "Y", "Y", "Y", "Y", "Y", "Y", "Cu", "Cu", "Cu", "Cu", "Cu", "Cu", "Cu", "Cu", "Cu", "Cu", "Cu", "Cu", "Y", "Y", "Y", "Y", "Y", "Y", "Cu", "Cu", "Cu", "Cu", "Cu", "Cu", "Cu", "Cu", "Cu", "Cu", "Cu", "Cu", "Y", "Y", "Y", "Y", "Y", "Y"], "cartesian_positions_angstrom": [[1.97, 9.337, -13.981], [-1.847, 5.718, -14.029], [0.285, 0.349, -14.108], [-3.661, 7.289, -13.739], [-2.037, 10.806, -13.983], [-4.36, 11.673, -14.109], [0.291, 5.819, -12.972], [-4.081, 5.067, -12.964], [-0.076, 10.03, -12.766], [0.078, 2.046, -12.547], [-4.017, 13.716, -12.785], [-3.808, 9.588, -12.78], [-1.828, 3.913, -11.647], [-5.764, 7.702, -11.701], [1.89, 7.83, -11.579], [-1.922, 7.713, -11.541], [-2.053, 11.606, -11.307], [-5.717, 11.614, -11.575], [0.026, 1.934, -10.281], [0.025, 5.815, -10.444], [-0.004, 9.688, -10.386], [-3.872, 5.798, -10.437], [-3.892, 13.6, -10.374], [-3.882, 9.624, -10.355], [-1.946, 1.953, -8.869], [-1.938, 5.782, -8.91], [-5.778, 5.855, -8.875], [-5.794, 9.659, -8.848], [-1.924, 9.636, -8.853], [1.917, 5.827, -8.882], [1.941, 3.883, -7.537], [-1.941, 11.617, -7.56], [-1.933, 3.879, -7.526], [-1.931, 7.703, -7.53], [1.922, 7.75, -7.524], [-5.795, 7.744, -7.494], [-0.009, 0.0, -6.132], [0.008, 3.871, -6.139], [-0.002, 7.736, -6.13], [-0.005, 11.612, -6.144], [-3.86, 7.736, -6.125], [-3.869, 11.612, -6.143], [0.0, 1.935, -4.788], [0.0, 5.804, -4.788], [0.0, 9.673, -4.788], [-3.869, 5.804, -4.788], [-3.869, 9.673, -4.788], [-3.869, 13.542, -4.788], [-5.804, 5.804, -3.42], [-5.804, 9.673, -3.42], [1.935, 5.804, -3.42], [1.935, 9.673, -3.42], [-1.935, 5.804, -3.42], [-1.935, 9.673, -3.42], [-5.804, 7.738, -2.052], [-5.804, 11.608, -2.052], [1.935, 7.738, -2.052], [-1.935, 3.869, -2.052], [-1.935, 7.738, -2.052], [-1.935, 11.608, -2.052], [0.0, 11.608, -0.684], [-3.869, 7.738, -0.684], [-3.869, 11.608, -0.684], [0.0, 0.0, -0.684], [0.0, 3.869, -0.684], [0.0, 7.738, -0.684], [-3.869, 5.804, 0.684], [-3.869, 9.673, 0.684], [-3.869, 13.542, 0.684], [0.0, 1.935, 0.684], [0.0, 5.804, 0.684], [0.0, 9.673, 0.684], [1.935, 9.673, 2.052], [-1.935, 5.804, 2.052], [-1.935, 9.673, 2.052], [-1.935, 13.542, 2.052], [-5.804, 9.673, 2.052], [1.935, 5.804, 2.052], [-1.935, 3.869, 3.42], [-1.935, 7.738, 3.42], [-1.935, 11.608, 3.42], [-5.804, 7.738, 3.42], [-5.804, 11.608, 3.42], [1.935, 7.738, 3.42], [0.0, 0.0, 4.788], [0.0, 3.869, 4.788], [0.0, 7.738, 4.788], [-3.869, 3.869, 4.788], [-3.869, 7.738, 4.788], [-3.869, 11.608, 4.788], [-0.006, 1.934, 6.18], [0.001, 5.802, 6.182], [0.008, 9.674, 6.175], [-3.87, 5.802, 6.182], [-3.875, 9.671, 6.168], [-3.87, 13.546, 6.18], [-1.936, 9.682, 7.495], [-5.806, 9.673, 7.515], [-5.805, 5.817, 7.527], [1.936, 5.799, 7.528], [-1.934, 5.79, 7.525], [1.933, 9.664, 7.534], [-1.974, 11.609, 8.894], [-1.941, 7.749, 8.877], [-5.789, 11.597, 8.91], [-5.785, 7.754, 8.929], [1.929, 7.727, 8.936], [-1.931, 3.857, 8.939], [-0.048, 11.612, 10.214], [-0.04, 7.733, 10.241], [0.038, 3.818, 10.259], [-3.829, 7.8, 10.262], [-3.88, 11.582, 10.293], [-7.727, 7.743, 10.26], [-0.022, 5.776, 11.726], [-3.885, 5.85, 11.719], [-0.021, 9.672, 11.752], [-3.868, 13.508, 11.78], [-3.842, 9.708, 11.84], [-0.01, 1.906, 11.814], [-2.0, 3.94, 12.692], [1.861, 7.6, 12.792], [-5.748, 7.778, 12.825], [-1.9, 11.62, 12.95], [-5.828, 11.529, 13.138], [-1.871, 7.84, 13.123], [-0.088, 5.637, 14.118], [-3.848, 6.107, 14.095], [0.312, 9.714, 14.158], [-3.668, 13.628, 14.173], [-0.539, 3.3, 14.866], [-0.143, 1.025, 14.388], [-4.02, 8.826, 15.036], [-3.016, 4.09, 15.379], [-0.112, 7.649, 15.452], [2.119, 6.574, 15.436], [-6.099, 10.047, 15.548], [-1.601, 12.77, 15.446], [0.037, 5.011, 16.866], [-6.513, 7.422, 16.478], [-1.435, 10.046, 16.422], [1.978, 9.266, 16.743], [-4.284, 11.98, 16.696], [-2.98, 6.725, 16.723], [-6.696, 10.208, 17.894], [-1.395, 12.705, 17.852], [-0.268, 7.698, 17.921], [2.389, 6.635, 17.93], [-4.257, 9.254, 17.565], [-2.715, 4.114, 17.868], [-1.136, 5.702, 19.326], [-7.616, 8.216, 19.024], [-2.657, 10.867, 18.909], [-0.069, 9.992, 18.997], [1.432, 4.703, 19.228], [-5.048, 7.287, 18.933], [-1.108, 2.824, 20.057], [-3.489, 13.311, 20.193], [-2.354, 8.281, 19.928], [1.193, 7.401, 20.45], [-5.235, 10.097, 20.367], [-3.881, 4.888, 20.381]]}, "structure_relaxed_in_r2scan": {"lattice_angstrom": [[3.869, 7.738, 0.0], [-7.738, 7.738, 0.0], [2.176, -0.906, 35.388]], "species": ["Cu", "Cu", "Cu", "Cu", "Cu", "Cu", "Cu", "Cu", "Cu", "Cu", "Cu", "Cu", "Y", "Y", "Y", "Y", "Y", "Y", "P", "P", "P", "P", "P", "P", "Al", "Al", "Al", "Al", "Al", "Al", "P", "P", "P", "P", "P", "P", "Al", "Al", "Al", "Al", "Al", "Al", "P", "P", "P", "P", "P", "P", "Al", "Al", "Al", "Al", "Al", "Al", "P", "P", "P", "P", "P", "P", "Al", "Al", "Al", "Al", "Al", "Al", "P", "P", "P", "P", "P", "P", "Al", "Al", "Al", "Al", "Al", "Al", "P", "P", "P", "P", "P", "P", "Al", "Al", "Al", "Al", "Al", "Al", "P", "P", "P", "P", "P", "P", "Al", "Al", "Al", "Al", "Al", "Al", "P", "P", "P", "P", "P", "P", "Al", "Al", "Al", "Al", "Al", "Al", "P", "P", "P", "P", "P", "P", "Y", "Y", "Y", "Y", "Y", "Y", "Cu", "Cu", "Cu", "Cu", "Cu", "Cu", "Cu", "Cu", "Cu", "Cu", "Cu", "Cu", "Y", "Y", "Y", "Y", "Y", "Y", "Cu", "Cu", "Cu", "Cu", "Cu", "Cu", "Cu", "Cu", "Cu", "Cu", "Cu", "Cu", "Y", "Y", "Y", "Y", "Y", "Y"], "cartesian_positions_angstrom": [[1.913, 9.346, -13.936], [-1.808, 5.727, -13.998], [0.222, 0.334, -14.101], [-3.63, 7.276, -13.78], [-2.023, 10.83, -13.942], [-4.376, 11.639, -14.054], [0.296, 5.808, -12.913], [-4.08, 5.116, -12.897], [-0.101, 10.021, -12.706], [0.058, 2.052, -12.538], [-4.053, 13.688, -12.754], [-3.734, 9.561, -12.764], [-1.827, 3.889, -11.612], [-5.749, 7.697, -11.784], [1.895, 7.826, -11.562], [-1.884, 7.704, -11.552], [-2.06, 11.616, -11.26], [-5.732, 11.598, -11.525], [0.019, 1.916, -10.272], [0.028, 5.81, -10.422], [-0.003, 9.677, -10.355], [-3.856, 5.81, -10.432], [-3.901, 13.615, -10.375], [-3.88, 9.611, -10.365], [-1.948, 1.948, -8.871], [-1.936, 5.788, -8.924], [-5.774, 5.893, -8.909], [-5.79, 9.641, -8.88], [-1.928, 9.616, -8.871], [1.919, 5.821, -8.895], [1.941, 3.87, -7.543], [-1.942, 11.626, -7.588], [-1.932, 3.882, -7.522], [-1.931, 7.703, -7.514], [1.923, 7.742, -7.514], [-5.795, 7.748, -7.48], [-0.012, -0.002, -6.15], [0.011, 3.87, -6.164], [0.001, 7.735, -6.147], [-0.012, 11.612, -6.177], [-3.858, 7.735, -6.14], [-3.865, 11.613, -6.177], [0.0, 1.935, -4.788], [0.0, 5.804, -4.788], [0.0, 9.673, -4.788], [-3.869, 5.804, -4.788], [-3.869, 9.673, -4.788], [-3.869, 13.542, -4.788], [-5.804, 5.804, -3.42], [-5.804, 9.673, -3.42], [1.935, 5.804, -3.42], [1.935, 9.673, -3.42], [-1.935, 5.804, -3.42], [-1.935, 9.673, -3.42], [-5.804, 7.738, -2.052], [-5.804, 11.608, -2.052], [1.935, 7.738, -2.052], [-1.935, 3.869, -2.052], [-1.935, 7.738, -2.052], [-1.935, 11.608, -2.052], [0.0, 11.608, -0.684], [-3.869, 7.738, -0.684], [-3.869, 11.608, -0.684], [0.0, 0.0, -0.684], [0.0, 3.869, -0.684], [0.0, 7.738, -0.684], [-3.869, 5.804, 0.684], [-3.869, 9.673, 0.684], [-3.869, 13.542, 0.684], [0.0, 1.935, 0.684], [0.0, 5.804, 0.684], [0.0, 9.673, 0.684], [1.935, 9.673, 2.052], [-1.935, 5.804, 2.052], [-1.935, 9.673, 2.052], [-1.935, 13.542, 2.052], [-5.804, 9.673, 2.052], [1.935, 5.804, 2.052], [-1.935, 3.869, 3.42], [-1.935, 7.738, 3.42], [-1.935, 11.608, 3.42], [-5.804, 7.738, 3.42], [-5.804, 11.608, 3.42], [1.935, 7.738, 3.42], [0.0, 0.0, 4.788], [0.0, 3.869, 4.788], [0.0, 7.738, 4.788], [-3.869, 3.869, 4.788], [-3.869, 7.738, 4.788], [-3.869, 11.608, 4.788], [-0.012, 1.936, 6.165], [-0.001, 5.803, 6.169], [0.012, 9.676, 6.162], [-3.865, 5.8, 6.167], [-3.874, 9.673, 6.15], [-3.872, 13.548, 6.166], [-1.934, 9.69, 7.507], [-5.808, 9.672, 7.519], [-5.803, 5.82, 7.535], [1.933, 5.812, 7.545], [-1.933, 5.789, 7.549], [1.932, 9.672, 7.561], [-1.981, 11.614, 8.884], [-1.934, 7.76, 8.87], [-5.787, 11.598, 8.888], [-5.786, 7.758, 8.908], [1.924, 7.736, 8.939], [-1.924, 3.862, 8.955], [-0.065, 11.634, 10.23], [-0.053, 7.734, 10.274], [0.071, 3.821, 10.285], [-3.827, 7.81, 10.26], [-3.894, 11.61, 10.308], [-7.72, 7.742, 10.269], [-0.004, 5.782, 11.718], [-3.876, 5.878, 11.684], [-0.027, 9.684, 11.743], [-3.858, 13.528, 11.764], [-3.846, 9.722, 11.801], [-0.007, 1.894, 11.814], [-2.005, 3.96, 12.621], [1.859, 7.626, 12.798], [-5.736, 7.794, 12.817], [-1.899, 11.633, 12.95], [-5.822, 11.53, 13.216], [-1.869, 7.909, 13.158], [-0.13, 5.608, 14.074], [-3.835, 6.097, 14.039], [0.351, 9.732, 14.154], [-3.652, 13.674, 14.143], [-0.604, 3.244, 14.784], [-0.107, 0.974, 14.404], [-4.032, 8.894, 15.054], [-2.992, 4.1, 15.334], [-0.098, 7.632, 15.412], [2.125, 6.521, 15.415], [-6.14, 10.07, 15.604], [-1.569, 12.784, 15.433], [0.058, 4.943, 16.784], [-6.509, 7.407, 16.47], [-1.369, 10.055, 16.451], [1.985, 9.254, 16.757], [-4.208, 11.985, 16.689], [-2.947, 6.72, 16.672], [-6.718, 10.198, 17.915], [-1.443, 12.712, 17.839], [-0.276, 7.658, 17.882], [2.4, 6.606, 17.916], [-4.262, 9.247, 17.578], [-2.732, 4.1, 17.829], [-1.14, 5.686, 19.25], [-7.625, 8.212, 19.027], [-2.646, 10.857, 18.924], [-0.034, 9.954, 19.0], [1.408, 4.71, 19.19], [-5.047, 7.27, 18.904], [-1.127, 2.852, 20.049], [-3.541, 13.282, 20.199], [-2.402, 8.255, 19.914], [1.175, 7.445, 20.415], [-5.258, 10.054, 20.326], [-3.933, 4.866, 20.355]]}}, {"contact_face": "(110)", "contact_strains_percent": [7.0, -4.2], "area_angstrom2": 59.9, "formula": "Al32Cu25P38Y16", "electron_barrier_eV": 0.21, "hole_barrier_eV": 2.05, "interface_energy_J_per_m2": -0.54, "k_mesh": [4, 4, 1], "largest_force_eV_per_angstrom": 0.069, "relaxation_settled": true, "thickest_mixed_layer_angstrom": 3.3, "contact_atoms": 41, "contact_atoms_over_3.6_angstrom_from_the_semiconductors": 19, "structure_from_the_learned_potential": {"lattice_angstrom": [[7.738, 0.0, 0.0], [0.0, 7.738, 0.0], [-3.257, -2.101, 35.982]], "species": ["Cu", "Cu", "Cu", "Cu", "Y", "P", "Cu", "Cu", "Y", "Y", "Y", "Y", "P", "P", "P", "P", "Cu", "Al", "Al", "Al", "Al", "P", "P", "P", "P", "Al", "Al", "Al", "Al", "P", "P", "P", "P", "Al", "Al", "Al", "Al", "P", "P", "P", "P", "Al", "Al", "Al", "Al", "P", "P", "P", "P", "Al", "Al", "Al", "Al", "P", "P", "P", "P", "Al", "Al", "Al", "Al", "P", "P", "P", "P", "Al", "Al", "Al", "Al", "P", "P", "P", "P", "Al", "Al", "Al", "Al", "P", "P", "P", "P", "Y", "Y", "Y", "Y", "Cu", "Cu", "Cu", "P", "Y", "Cu", "Cu", "Cu", "Cu", "Cu", "Y", "Y", "Cu", "Cu", "Cu", "Cu", "Y", "Y", "Cu", "Cu", "Cu", "Cu", "Y", "Y", "Cu", "Cu"], "cartesian_positions_angstrom": [[-1.332, 3.473, -16.979], [3.666, -0.016, -14.135], [3.85, 5.198, -14.123], [7.772, 3.795, -14.262], [0.707, 1.194, -13.784], [2.09, 6.406, -13.252], [3.582, 1.986, -12.707], [-0.157, 5.995, -12.943], [5.594, 7.754, -11.681], [1.918, 4.048, -11.816], [5.792, 3.927, -11.906], [2.022, 7.728, -10.976], [7.68, 1.948, -10.601], [3.854, 2.072, -10.385], [7.648, 5.838, -10.446], [3.915, 5.729, -10.367], [-0.047, 3.858, -9.271], [5.801, 1.962, -8.96], [1.911, 2.066, -8.909], [5.754, 5.788, -8.887], [1.975, 5.69, -8.88], [1.914, 0.012, -7.645], [5.833, 3.857, -7.519], [5.808, 0.026, -7.573], [1.912, 3.869, -7.429], [3.898, 3.86, -6.104], [3.868, 0.006, -6.2], [-0.033, 3.865, -6.072], [0.0, -0.001, -6.17], [3.869, 5.804, -4.788], [3.869, 1.935, -4.788], [0.0, 5.804, -4.788], [0.0, 1.935, -4.788], [5.804, 1.935, -3.42], [5.804, 5.804, -3.42], [1.935, 1.935, -3.42], [1.935, 5.804, -3.42], [5.804, 3.869, -2.052], [5.804, 0.0, -2.052], [1.935, 3.869, -2.052], [1.935, 0.0, -2.052], [0.0, 0.0, -0.684], [0.0, 3.869, -0.684], [3.869, 0.0, -0.684], [3.869, 3.869, -0.684], [0.0, 1.935, 0.684], [0.0, 5.804, 0.684], [3.869, 1.935, 0.684], [3.869, 5.804, 0.684], [1.935, 5.804, 2.052], [1.935, 1.935, 2.052], [5.804, 5.804, 2.052], [5.804, 1.935, 2.052], [1.935, 0.0, 3.42], [1.935, 3.869, 3.42], [5.804, 0.0, 3.42], [5.804, 3.869, 3.42], [3.869, 3.869, 4.788], [3.869, 0.0, 4.788], [7.738, 3.869, 4.788], [7.738, 0.0, 4.788], [3.896, 5.802, 6.153], [3.894, 1.934, 6.19], [7.71, 5.802, 6.168], [7.716, 1.941, 6.199], [1.943, 5.81, 7.438], [1.94, 1.925, 7.499], [5.793, 5.806, 7.555], [5.801, 1.93, 7.601], [1.96, 3.904, 8.825], [1.94, 7.7, 8.833], [5.756, 7.71, 8.978], [5.812, 3.9, 9.007], [0.048, 7.703, 10.212], [0.119, 3.855, 10.24], [3.786, 3.989, 10.281], [3.767, 7.719, 10.292], [0.095, 1.865, 11.597], [3.793, 1.997, 11.651], [0.038, 5.828, 11.858], [3.802, 5.864, 11.903], [5.908, 3.807, 12.582], [5.745, 0.143, 12.818], [1.935, 3.986, 13.278], [1.675, 0.033, 13.393], [3.652, 1.882, 13.896], [7.114, 5.925, 14.323], [4.487, 5.6, 14.322], [-0.075, 2.428, 14.516], [5.244, 2.919, 15.736], [4.336, 0.178, 15.456], [6.978, 0.462, 15.548], [0.406, 4.29, 15.847], [1.046, 6.615, 16.109], [2.909, 4.947, 16.117], [5.886, 5.903, 16.956], [1.859, 1.925, 16.504], [3.119, 7.129, 17.427], [7.057, 3.455, 17.858], [3.915, 3.583, 18.042], [0.796, 7.71, 18.3], [1.518, 4.982, 18.876], [5.85, 1.03, 18.511], [0.672, 2.217, 19.47], [4.214, 6.558, 19.55], [6.921, 6.587, 19.839], [2.731, 2.946, 20.827], [5.552, 3.971, 20.272], [1.89, 7.854, 21.019], [2.882, 5.214, 21.538], [6.962, 1.121, 21.335]]}, "structure_relaxed_in_r2scan": {"lattice_angstrom": [[7.738, 0.0, 0.0], [0.0, 7.738, 0.0], [-2.862, -2.144, 36.053]], "species": ["Cu", "Cu", "Cu", "Cu", "Y", "P", "Cu", "Cu", "Y", "Y", "Y", "Y", "P", "P", "P", "P", "Cu", "Al", "Al", "Al", "Al", "P", "P", "P", "P", "Al", "Al", "Al", "Al", "P", "P", "P", "P", "Al", "Al", "Al", "Al", "P", "P", "P", "P", "Al", "Al", "Al", "Al", "P", "P", "P", "P", "Al", "Al", "Al", "Al", "P", "P", "P", "P", "Al", "Al", "Al", "Al", "P", "P", "P", "P", "Al", "Al", "Al", "Al", "P", "P", "P", "P", "Al", "Al", "Al", "Al", "P", "P", "P", "P", "Y", "Y", "Y", "Y", "Cu", "Cu", "Cu", "P", "Y", "Cu", "Cu", "Cu", "Cu", "Cu", "Y", "Y", "Cu", "Cu", "Cu", "Cu", "Y", "Y", "Cu", "Cu", "Cu", "Cu", "Y", "Y", "Cu", "Cu"], "cartesian_positions_angstrom": [[-1.94, 4.233, -17.273], [3.462, 0.05, -14.509], [3.658, 5.281, -14.184], [7.656, 3.835, -14.147], [0.475, 1.205, -13.831], [2.094, 6.681, -13.04], [3.362, 1.972, -12.882], [-0.294, 6.094, -12.878], [5.0, 7.556, -12.008], [1.87, 4.116, -11.861], [5.592, 3.878, -12.045], [1.556, 7.819, -10.683], [7.1, 1.727, -11.196], [3.684, 1.988, -10.514], [7.456, 5.635, -10.5], [3.747, 5.69, -10.279], [0.026, 3.413, -9.788], [5.684, 1.856, -9.185], [1.981, 2.305, -8.808], [5.657, 5.744, -8.895], [1.802, 5.453, -8.87], [1.863, 0.002, -7.702], [5.922, 3.764, -7.618], [5.764, 0.016, -7.626], [2.088, 3.916, -7.178], [4.099, 3.865, -6.067], [3.817, 0.002, -6.247], [0.011, 3.858, -6.104], [-0.026, 0.011, -6.228], [3.869, 5.804, -4.788], [3.869, 1.935, -4.788], [0.0, 5.804, -4.788], [0.0, 1.935, -4.788], [5.804, 1.935, -3.42], [5.804, 5.804, -3.42], [1.935, 1.935, -3.42], [1.935, 5.804, -3.42], [5.804, 3.869, -2.052], [5.804, 0.0, -2.052], [1.935, 3.869, -2.052], [1.935, 0.0, -2.052], [0.0, 0.0, -0.684], [0.0, 3.869, -0.684], [3.869, 0.0, -0.684], [3.869, 3.869, -0.684], [0.0, 1.935, 0.684], [0.0, 5.804, 0.684], [3.869, 1.935, 0.684], [3.869, 5.804, 0.684], [1.935, 5.804, 2.052], [1.935, 1.935, 2.052], [5.804, 5.804, 2.052], [5.804, 1.935, 2.052], [1.935, 0.0, 3.42], [1.935, 3.869, 3.42], [5.804, 0.0, 3.42], [5.804, 3.869, 3.42], [3.869, 3.869, 4.788], [3.869, 0.0, 4.788], [7.738, 3.869, 4.788], [7.738, 0.0, 4.788], [3.874, 5.793, 6.138], [3.88, 1.936, 6.171], [7.709, 5.801, 6.156], [7.711, 1.936, 6.184], [1.93, 5.806, 7.471], [1.932, 1.907, 7.518], [5.778, 5.771, 7.546], [5.786, 1.934, 7.603], [1.943, 3.883, 8.838], [1.923, 7.695, 8.867], [5.726, 7.686, 8.907], [5.79, 3.886, 9.004], [-0.032, 7.655, 10.187], [0.099, 3.848, 10.261], [3.762, 3.973, 10.309], [3.796, 7.722, 10.309], [-0.02, 1.82, 11.551], [3.771, 1.989, 11.685], [0.03, 5.827, 11.814], [3.802, 5.865, 11.9], [5.884, 3.839, 12.61], [5.71, 0.2, 12.967], [1.939, 4.247, 13.5], [1.658, 0.192, 13.22], [3.59, 2.01, 13.933], [7.206, 6.012, 14.285], [4.501, 5.589, 14.296], [-0.156, 2.623, 14.484], [5.219, 2.756, 15.905], [3.788, 0.006, 15.384], [7.181, 0.49, 15.506], [0.33, 4.402, 15.965], [1.323, 6.661, 15.899], [3.08, 5.049, 16.21], [5.861, 6.108, 16.863], [1.736, 1.975, 16.37], [3.04, 7.409, 17.73], [6.912, 3.509, 17.94], [4.279, 3.942, 18.194], [0.481, 7.785, 18.023], [1.612, 4.942, 18.74], [5.497, 1.011, 18.959], [0.536, 2.208, 19.445], [4.368, 6.143, 19.458], [6.966, 6.536, 19.73], [3.007, 2.887, 21.041], [5.902, 3.902, 20.544], [2.082, 7.867, 20.664], [3.08, 5.194, 21.388], [7.168, 1.109, 21.383]]}}], "notes_on_the_results": {"notes": ["in cells 1, 2 and 3 the two interfaces together are rich in the semiconductor's anions, as the search could choose among a face's endings and add atoms; a real contact with fewer to draw on could have another barrier", "at electron barriers under 0.04 eV the Fermi level is inside r²SCAN's own conduction band, whose electrons may hold the barrier up", "in 2 of its 3 cells the two crystals have mixed, so the interface isn't abrupt: the barrier there is that of the mixed layer found, and not of the contact's own crystal and face, and the interface energy includes the heat of that reaction, as far as this thin cell and short search let it go", "the search could add or remove atoms at the chemical potentials given, as if from a reservoir, and the interface energy includes what that gained; had the two crystals been their only source, with pure elements left over, the same cells would give 0.19 J/m², or less if those elements reacted in turn"]}, "run_times": ["structure search with the learned potential PET-MAD, 4 runs (88 to 207 atoms): 464 to 1,087 s each on 16 vCPUs (AMD EPYC).", "r²SCAN relaxation in our DFT code, 3 runs (88 to 162 atoms): 101 to 105 s each on 16 vCPUs (AMD EPYC).", "r²SCAN single point in our DFT code (88 atoms): 560 s on 16 vCPUs (Intel Xeon).", "r²SCAN single point in our DFT code, 2 runs (111 to 162 atoms): 72 to 167 s each on 16 vCPUs (AMD EPYC)."]}